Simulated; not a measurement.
{"formula": "K3In(AsO4)2", "space_group": "C2/m", "property": "relaxed structure and formation energy", "method": {"name": "r²SCAN", "program": "dft", "known_error": "On oxides and halides in our tests, it missed measured formation enthalpies by 0.07 eV per atom and volumes by 1% on average. Its competing phases and elements may have used any of our builds. Put on one zero, their energies agreed within 0.13 meV per atom in nine of ten, but about one magnetic run in fifty ended in another state."}, "notes": ["A learned potential took the relaxation's first steps, and DFT finished it. No distortion of lower symmetry was looked for, except any that an order of spins or orbitals brings, so the crystal may be unstable against one.", "The hull is built from a list of measured and predicted phases of these elements, in the same method. Most of those were relaxed by a learned potential and then loosely by DFT, which in a few left the potential's cell as it was.", "A label such as K1 counts that element's sites, in the structure's order.", "The formation energy is relative to bcc K, tetragonal In, black As (not its usual form) and O₂ molecules.", "The gap in r²SCAN is typically 20 to 30% too narrow, by our tests."], "structure": {"cell": {"a": 9.386, "b": 5.705, "c": 7.985, "beta": 89.91}, "sites": [["K", "2a", 0, 0, 0], ["K", "4i", 0.3041, 0, 0.7822], ["In", "2c", 0, 0, 0.5], ["As", "4i", 0.3475, 0, 0.2974], ["O", "4i", 0.227, 0, 0.4535], ["O", "4i", 0.269, 0, 0.1104], ["O", "8j", 0.0441, 0.2589, 0.6931]], "relaxed_in": "r²SCAN", "before_relaxation": {"source": "a calculated one, made by putting other elements into a structure from the Materials Project or the Crystallography Open Database and relaxing it with the learned potential PET-OMat", "space_group": "C2/m", "cell": {"a": 9.586, "b": 5.804, "c": 8.084, "beta": 90.33}, "sites": [["K", "2a", 0, 0, 0], ["K", "4i", 0.3078, 0, 0.7821], ["In", "2c", 0, 0, 0.5], ["As", "4i", 0.3451, 0, 0.2981], ["O", "4i", 0.226, 0, 0.4558], ["O", "4i", 0.2656, 0, 0.11], ["O", "8j", 0.0457, 0.2585, 0.6942]]}}, "values": {"formation_energy_eV_per_atom": -1.819, "energy_above_hull_meV_per_atom": 0, "cohesive_energy_eV_per_atom": 4.21, "band_gap_eV": 3.5, "gap_is_direct": false, "least_direct_gap_eV": 3.78, "density_g_per_cm3": 3.96, "volume_Å3_per_atom": 15.27, "magnetic_order": "none", "dimensions_of_bonding": 3, "is_polar": false, "nearest_neighbours_Å": {"As–O": 1.67, "In–O": 2.16, "K–O": 2.64}, "neighbours": {"K1": "6 O (2 at 2.68 and 4 at 2.89 Å)", "K2": "8 O at 2.64 to 3.06 Å and 3 As (2 at 3.25 and 1 at 3.33 Å) [2 more O at 3.43 Å]", "In": "6 O (2 at 2.16 and 4 at 2.18 Å) [InO₆ octahedron, angles 86 to 94°]", "As": "4 O (1 at 1.67, 1 at 1.68 and 2 at 1.71 Å) and 3 K (2 at 3.25 and 1 at 3.33 Å)", "O1": "1 As at 1.68 Å, 1 In at 2.16 Å (As–O–In 142°) and 1 K at 2.72 Å", "O2": "1 As at 1.67 Å and 4 K (1 at 2.64, 1 at 2.68 and 2 at 3.06 Å)", "O3": "1 As at 1.71 Å, 1 In at 2.18 Å (As–O–In 134°) and 3 K (1 at 2.73, 1 at 2.89 and 1 at 2.94 Å)"}, "shortest_distances_of_other_pairs_Å": {"K–K": 3.34, "K–In": 3.64}, "lowest_mixture_of_other_formulas": [{"formula": "K3In2(AsO4)3", "space_group": "C2/c", "share_of_atoms": 0.476, "formation_energy_eV_per_atom": -1.773, "structure_is_by_analogy": true}, {"formula": "K4As2O7", "space_group": "C2/c", "share_of_atoms": 0.464, "formation_energy_eV_per_atom": -1.829, "structure_is_by_analogy": true}, {"formula": "In2O3", "space_group": "Ia-3", "share_of_atoms": 0.059, "formation_energy_eV_per_atom": -1.851, "structure_is_from": "the Materials Project"}], "energy_above_that_mixture_meV_per_atom": -15}, "notes_on_the_results": {"notes": ["Through its 6 O, In shares corners with 6 As. Through its 4 O, As shares corners with 3 In. That count leaves out K.", "Another structure of this formula, one built by analogy with a form of K₃LaAs₂O₈, in space group P2_1/m, is level with the crystal, and has nearly the same volume.", "No moments survive from a start with parallel spins.", "The band gap is indirect, from the zone-boundary point k = (1, 0, 0) to Γ. The least direct gap lies at Γ. Here k is in the reciprocal axes of the conventional cell."]}, "run_times": {"relaxation_and_ground_state": ["The learned potential PET-MAD, first guess at the structure, which DFT may not use (14 atoms): 11 s on 4 vCPUs (AMD EPYC).", "r²SCAN single point, 2 runs (14 atoms): 20 s (48 k-points, spin-polarised) and 23 s (180 k-points) on 4 vCPUs (Intel Xeon).", "r²SCAN relaxation (14 atoms, 48 k-points, 5 steps): 13 s on 16 vCPUs (Intel Xeon).", "r²SCAN single point with band energies (14 atoms, 48 k-points, bands at 87 k-points): 14 s on 16 vCPUs (Intel Xeon).", "r²SCAN single point with band energies (14 atoms, 48 k-points, bands at 10 k-points): 13 s on 4 vCPUs (Intel Xeon).", "Together these used 12 vCPU-minutes."]}}